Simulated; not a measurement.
{"formula": "C24H20BCs", "space_group": "I-42m", "property": "infrared spectrum", "method": {"name": "r²SCAN+rVV10, from the harmonic vibrations at Γ and the Born charges, with the response to a field in r²SCAN", "program": "dft", "known_error": "In our tests of r²SCAN on 200 measured infrared and Raman lines of 41 crystals, half of the frequencies were within 1.6% and nine in ten within 7%, soft ones worst, but no intensity was compared with a measurement."}, "notes": ["By symmetry, the optical modes are 18A1 + 15B1, seen in Raman spectra alone; 19B2 + 34E, seen in both Raman and infrared spectra; and 15A2, seen in neither.", "Only a few kinds of bond are examined in naming a mode's motion, so it may also stretch others.", "The lines are at their harmonic, transverse frequencies. Stability away from Γ wasn't calculated. Intensities are areas, averaged over directions and for a mole of the formula as it's written. A relative one has the largest as 100, and is null where symmetry forbids the line. Brackets give the direction of the field that is absorbed. Only the main shares of the kinetic energy are given.", "Harmonic stretches of bonds to H lie several per cent above the real ones.", "The remaining notes are on the crystal's structure and ground state.", "The gap in r²SCAN+rVV10 is typically 20 to 30% too narrow, by our tests."], "caution": "Some of these results are doubtful; see the notes after them.", "structure": {"cell": {"a": 11.036, "c": 8.295}, "sites": [["Cs", "2a", 0, 0, 0], ["B", "2b", 0, 0, 0.5], ["C", "8i", 0.0829, 0.0829, 0.3785], ["C", "8i", 0.2116, 0.2116, 0.1347], ["C", "16j", 0.0408, 0.1933, 0.3154], ["C", "16j", 0.1032, 0.2568, 0.1963], ["H", "8i", 0.2408, 0.2408, 0.5393], ["H", "16j", 0.0447, 0.2295, 0.6418], ["H", "16j", 0.0662, 0.341, 0.1496]], "relaxed_in": "r²SCAN+rVV10", "starting_structure": "a measured one from the Crystallography Open Database"}, "values": {"infrared_active_lines": 53, "strongest_line_cm-1": 756, "its_intensity_km_per_mol": 280, "total_intensity_km_per_mol": 1818, "highest_polar_longitudinal_frequency_cm-1": 3163, "lines": [{"frequency_cm-1": 59, "symmetry": "E (⊥ c)", "relative_intensity": 0, "raman_active": true, "kinetic_energy": "C 52%, Cs 43%"}, {"frequency_cm-1": 70, "symmetry": "B1", "relative_intensity": null, "raman_active": true, "kinetic_energy": "C 88%", "motion": "bends C₂₄H₂₀B groups"}, {"frequency_cm-1": 78, "symmetry": "A2", "relative_intensity": null, "raman_active": false, "kinetic_energy": "C 90%", "motion": "turns C₂₄H₂₀B groups"}, {"frequency_cm-1": 88, "symmetry": "E (⊥ c)", "relative_intensity": 2, "raman_active": true, "kinetic_energy": "C 81%", "motion": "bends C₂₄H₂₀B groups"}, {"frequency_cm-1": 96, "symmetry": "A2", "relative_intensity": null, "raman_active": false, "kinetic_energy": "C 78%, H 22%", "motion": "bends C₂₄H₂₀B groups"}, {"frequency_cm-1": 102, "symmetry": "E (⊥ c)", "relative_intensity": 3, "raman_active": true, "kinetic_energy": "C 73%, Cs 16%", "motion": "turns C₂₄H₂₀B groups"}, {"frequency_cm-1": 105, "symmetry": "B2 (∥ c)", "relative_intensity": 5, "raman_active": true, "kinetic_energy": "Cs 66%, C 30%"}, {"frequency_cm-1": 113, "symmetry": "A1", "relative_intensity": null, "raman_active": true, "kinetic_energy": "C 89%", "motion": "bends C₂₄H₂₀B groups"}, {"frequency_cm-1": 125, "symmetry": "B2 (∥ c)", "relative_intensity": 2, "raman_active": true, "kinetic_energy": "C 84%", "motion": "bends C₂₄H₂₀B groups"}, {"frequency_cm-1": 143, "symmetry": "E (⊥ c)", "relative_intensity": 1, "raman_active": true, "kinetic_energy": "C 73%, H 17%", "motion": "bends C₂₄H₂₀B groups"}, {"frequency_cm-1": 148, "symmetry": "B1", "relative_intensity": null, "raman_active": true, "kinetic_energy": "C 79%, H 21%", "motion": "bends C₂₄H₂₀B groups"}, {"frequency_cm-1": 223, "symmetry": "E (⊥ c)", "relative_intensity": 5, "raman_active": true, "kinetic_energy": "C 85%", "motion": "bends C₂₄H₂₀B groups"}, {"frequency_cm-1": 225, "symmetry": "A2", "relative_intensity": null, "raman_active": false, "kinetic_energy": "C 85%, H 15%", "motion": "bends C₂₄H₂₀B groups"}, {"frequency_cm-1": 244, "symmetry": "A1", "relative_intensity": null, "raman_active": true, "kinetic_energy": "C 92%", "motion": "bends C₂₄H₂₀B groups"}, {"frequency_cm-1": 250, "symmetry": "B2 (∥ c)", "relative_intensity": 6, "raman_active": true, "kinetic_energy": "C 83%, H 16%", "motion": "bends C₂₄H₂₀B groups"}, {"frequency_cm-1": 272, "symmetry": "E (⊥ c)", "relative_intensity": 1, "raman_active": true, "kinetic_energy": "C 88%", "motion": "bends C₂₄H₂₀B groups"}, {"frequency_cm-1": 284, "symmetry": "A1", "relative_intensity": null, "raman_active": true, "kinetic_energy": "C 84%, H 16%", "motion": "bends C₂₄H₂₀B groups"}, {"frequency_cm-1": 315, "symmetry": "B1", "relative_intensity": null, "raman_active": true, "kinetic_energy": "C 86%", "motion": "bends C₂₄H₂₀B groups"}, {"frequency_cm-1": 395, "symmetry": "A2", "relative_intensity": null, "raman_active": false, "kinetic_energy": "C 70%, H 30%", "motion": "bends C₂₄H₂₀B groups"}, {"frequency_cm-1": 410, "symmetry": "E (⊥ c)", "relative_intensity": 0, "raman_active": true, "kinetic_energy": "C 71%, H 29%", "motion": "bends C₂₄H₂₀B groups"}, {"frequency_cm-1": 416, "symmetry": "B1", "relative_intensity": null, "raman_active": true, "kinetic_energy": "C 71%, H 29%", "motion": "bends C₂₄H₂₀B groups"}, {"frequency_cm-1": 473, "symmetry": "E (⊥ c)", "relative_intensity": 10, "raman_active": true, "kinetic_energy": "C 75%, H 21%", "motion": "bends C₂₄H₂₀B groups"}, {"frequency_cm-1": 498, "symmetry": "B2 (∥ c)", "relative_intensity": 13, "raman_active": true, "kinetic_energy": "C 75%, H 18%", "motion": "bends C₂₄H₂₀B groups"}, {"frequency_cm-1": 550, "symmetry": "A1", "relative_intensity": null, "raman_active": true, "kinetic_energy": "C 77%, H 23%", "motion": "bends C₂₄H₂₀B groups"}, {"frequency_cm-1": 610, "symmetry": "B2 (∥ c)", "relative_intensity": 25, "raman_active": true, "kinetic_energy": "C 75%", "motion": "bends C₂₄H₂₀B groups"}, {"frequency_cm-1": 628, "symmetry": "E (⊥ c)", "relative_intensity": 3, "raman_active": true, "kinetic_energy": "C 85%", "motion": "bends C₂₄H₂₀B groups"}, {"frequency_cm-1": 631, "symmetry": "A2", "relative_intensity": null, "raman_active": false, "kinetic_energy": "C 92%", "motion": "bends C₂₄H₂₀B groups"}, {"frequency_cm-1": 635, "symmetry": "B1", "relative_intensity": null, "raman_active": true, "kinetic_energy": "C 92%", "motion": "bends C₂₄H₂₀B groups"}, {"frequency_cm-1": 638, "symmetry": "E (⊥ c)", "relative_intensity": 11, "raman_active": true, "kinetic_energy": "C 88%", "motion": "bends C₂₄H₂₀B groups"}, {"frequency_cm-1": 681, "symmetry": "A1", "relative_intensity": null, "raman_active": true, "kinetic_energy": "C 92%"}, {"frequency_cm-1": 729, "symmetry": "E (⊥ c)", "relative_intensity": 40, "raman_active": true, "kinetic_energy": "H 50%, C 50%", "motion": "bends C₂₄H₂₀B groups"}, {"frequency_cm-1": 734, "symmetry": "B2 (∥ c)", "relative_intensity": 94, "raman_active": true, "kinetic_energy": "H 66%, C 34%", "motion": "bends C₂₄H₂₀B groups"}, {"frequency_cm-1": 738, "symmetry": "A1", "relative_intensity": null, "raman_active": true, "kinetic_energy": "H 59%, C 41%", "motion": "bends C₂₄H₂₀B groups"}, {"frequency_cm-1": 756, "symmetry": "E (⊥ c)", "relative_intensity": 100, "raman_active": true, "kinetic_energy": "C 48%, H 47%", "motion": "bends C₂₄H₂₀B groups"}, {"frequency_cm-1": 763, "symmetry": "B2 (∥ c)", "relative_intensity": 18, "raman_active": true, "kinetic_energy": "C 69%, H 26%", "motion": "bends C₂₄H₂₀B groups"}, {"frequency_cm-1": 795, "symmetry": "A1", "relative_intensity": null, "raman_active": true, "kinetic_energy": "C 60%, H 40%", "motion": "bends C₂₄H₂₀B groups"}, {"frequency_cm-1": 862, "symmetry": "E (⊥ c)", "relative_intensity": 2, "raman_active": true, "kinetic_energy": "B 53%, C 34%"}, {"frequency_cm-1": 871, "symmetry": "B2 (∥ c)", "relative_intensity": 17, "raman_active": true, "kinetic_energy": "C 37%, B 36%, H 27%", "motion": "bends C₂₄H₂₀B groups"}, {"frequency_cm-1": 872, "symmetry": "A2", "relative_intensity": null, "raman_active": false, "kinetic_energy": "H 78%, C 22%", "motion": "bends C₂₄H₂₀B groups"}, {"frequency_cm-1": 880, "symmetry": "E (⊥ c)", "relative_intensity": 0, "raman_active": true, "kinetic_energy": "H 77%, C 22%", "motion": "bends C₂₄H₂₀B groups"}, {"frequency_cm-1": 882, "symmetry": "B1", "relative_intensity": null, "raman_active": true, "kinetic_energy": "H 79%, C 21%", "motion": "bends C₂₄H₂₀B groups"}, {"frequency_cm-1": 938, "symmetry": "E (⊥ c)", "relative_intensity": 5, "raman_active": true, "kinetic_energy": "H 70%, C 29%", "motion": "bends C₂₄H₂₀B groups"}, {"frequency_cm-1": 944, "symmetry": "B2 (∥ c)", "relative_intensity": 0, "raman_active": true, "kinetic_energy": "H 56%, C 37%", "motion": "bends C₂₄H₂₀B groups"}, {"frequency_cm-1": 954, "symmetry": "A1", "relative_intensity": null, "raman_active": true, "kinetic_energy": "H 71%, C 29%", "motion": "bends C₂₄H₂₀B groups"}, {"frequency_cm-1": 987, "symmetry": "A2", "relative_intensity": null, "raman_active": false, "kinetic_energy": "H 69%, C 31%", "motion": "bends C₂₄H₂₀B groups"}, {"frequency_cm-1": 994, "symmetry": "E (⊥ c)", "relative_intensity": 0, "raman_active": true, "kinetic_energy": "H 71%, C 29%", "motion": "bends C₂₄H₂₀B groups"}, {"frequency_cm-1": 999, "symmetry": "B1", "relative_intensity": null, "raman_active": true, "kinetic_energy": "H 71%, C 29%", "motion": "bends C₂₄H₂₀B groups"}, {"frequency_cm-1": 1010, "symmetry": "A1", "relative_intensity": null, "raman_active": true, "kinetic_energy": "H 59%, C 41%", "motion": "bends C₂₄H₂₀B groups"}, {"frequency_cm-1": 1012, "symmetry": "B2 (∥ c)", "relative_intensity": 2, "raman_active": true, "kinetic_energy": "C 76%, H 23%", "motion": "bends C₂₄H₂₀B groups"}, {"frequency_cm-1": 1013, "symmetry": "B2 (∥ c)", "relative_intensity": 0, "raman_active": true, "kinetic_energy": "H 65%, C 35%", "motion": "bends C₂₄H₂₀B groups"}, {"frequency_cm-1": 1014, "symmetry": "E (⊥ c)", "relative_intensity": 1, "raman_active": true, "kinetic_energy": "H 52%, C 48%", "motion": "bends C₂₄H₂₀B groups"}, {"frequency_cm-1": 1015, "symmetry": "E (⊥ c)", "relative_intensity": 2, "raman_active": true, "kinetic_energy": "C 64%, H 36%", "motion": "bends C₂₄H₂₀B groups"}, {"frequency_cm-1": 1020, "symmetry": "A1", "relative_intensity": null, "raman_active": true, "kinetic_energy": "C 71%, H 29%", "motion": "bends C₂₄H₂₀B groups"}, {"frequency_cm-1": 1046, "symmetry": "B2 (∥ c)", "relative_intensity": 6, "raman_active": true, "kinetic_energy": "C 60%, H 39%"}, {"frequency_cm-1": 1046, "symmetry": "E (⊥ c)", "relative_intensity": 6, "raman_active": true, "kinetic_energy": "C 63%, H 35%"}, {"frequency_cm-1": 1048, "symmetry": "A1", "relative_intensity": null, "raman_active": true, "kinetic_energy": "C 69%, H 31%"}, {"frequency_cm-1": 1080, "symmetry": "A2", "relative_intensity": null, "raman_active": false, "kinetic_energy": "H 55%, C 45%"}, {"frequency_cm-1": 1092, "symmetry": "E (⊥ c)", "relative_intensity": 2, "raman_active": true, "kinetic_energy": "H 54%, C 46%", "motion": "bends C₂₄H₂₀B groups"}, {"frequency_cm-1": 1096, "symmetry": "B1", "relative_intensity": null, "raman_active": true, "kinetic_energy": "H 56%, C 44%", "motion": "bends C₂₄H₂₀B groups"}, {"frequency_cm-1": 1126, "symmetry": "A1", "relative_intensity": null, "raman_active": true, "kinetic_energy": "C 73%, H 27%"}, {"frequency_cm-1": 1135, "symmetry": "E (⊥ c)", "relative_intensity": 0, "raman_active": true, "kinetic_energy": "C 62%, H 23%, B 15%"}, {"frequency_cm-1": 1166, "symmetry": "B2 (∥ c)", "relative_intensity": 21, "raman_active": true, "kinetic_energy": "C 61%, B 22%, H 17%"}, {"frequency_cm-1": 1174, "symmetry": "E (⊥ c)", "relative_intensity": 5, "raman_active": true, "kinetic_energy": "H 92%", "motion": "bends C₂₄H₂₀B groups"}, {"frequency_cm-1": 1174, "symmetry": "A2", "relative_intensity": null, "raman_active": false, "kinetic_energy": "H 92%", "motion": "bends C₂₄H₂₀B groups"}, {"frequency_cm-1": 1175, "symmetry": "B1", "relative_intensity": null, "raman_active": true, "kinetic_energy": "H 91%", "motion": "bends C₂₄H₂₀B groups"}, {"frequency_cm-1": 1198, "symmetry": "E (⊥ c)", "relative_intensity": 8, "raman_active": true, "kinetic_energy": "H 86%", "motion": "bends C₂₄H₂₀B groups"}, {"frequency_cm-1": 1198, "symmetry": "A1", "relative_intensity": null, "raman_active": true, "kinetic_energy": "H 86%", "motion": "bends C₂₄H₂₀B groups"}, {"frequency_cm-1": 1201, "symmetry": "B2 (∥ c)", "relative_intensity": 9, "raman_active": true, "kinetic_energy": "H 86%", "motion": "bends C₂₄H₂₀B groups"}, {"frequency_cm-1": 1298, "symmetry": "A2", "relative_intensity": null, "raman_active": false, "kinetic_energy": "C 68%, H 32%", "motion": "stretches C–C antisymmetrically"}, {"frequency_cm-1": 1316, "symmetry": "E (⊥ c)", "relative_intensity": 14, "raman_active": true, "kinetic_energy": "C 65%, H 34%", "motion": "stretches C–C antisymmetrically"}, {"frequency_cm-1": 1317, "symmetry": "B1", "relative_intensity": null, "raman_active": true, "kinetic_energy": "C 65%, H 35%", "motion": "stretches C–C antisymmetrically"}, {"frequency_cm-1": 1348, "symmetry": "B1", "relative_intensity": null, "raman_active": true, "kinetic_energy": "C 57%, H 43%"}, {"frequency_cm-1": 1350, "symmetry": "A2", "relative_intensity": null, "raman_active": false, "kinetic_energy": "C 56%, H 44%"}, {"frequency_cm-1": 1355, "symmetry": "E (⊥ c)", "relative_intensity": 0, "raman_active": true, "kinetic_energy": "C 57%, H 43%"}, {"frequency_cm-1": 1449, "symmetry": "A2", "relative_intensity": null, "raman_active": false, "kinetic_energy": "C 54%, H 46%"}, {"frequency_cm-1": 1452, "symmetry": "E (⊥ c)", "relative_intensity": 25, "raman_active": true, "kinetic_energy": "C 56%, H 43%"}, {"frequency_cm-1": 1458, "symmetry": "B1", "relative_intensity": null, "raman_active": true, "kinetic_energy": "C 57%, H 43%", "motion": "stretches C–C"}, {"frequency_cm-1": 1500, "symmetry": "E (⊥ c)", "relative_intensity": 23, "raman_active": true, "kinetic_energy": "C 54%, H 46%"}, {"frequency_cm-1": 1504, "symmetry": "B2 (∥ c)", "relative_intensity": 20, "raman_active": true, "kinetic_energy": "C 55%, H 45%"}, {"frequency_cm-1": 1505, "symmetry": "A1", "relative_intensity": null, "raman_active": true, "kinetic_energy": "C 55%, H 45%"}, {"frequency_cm-1": 1582, "symmetry": "A2", "relative_intensity": null, "raman_active": false, "kinetic_energy": "C 86%", "motion": "stretches C–C"}, {"frequency_cm-1": 1588, "symmetry": "E (⊥ c)", "relative_intensity": 0, "raman_active": true, "kinetic_energy": "C 86%", "motion": "stretches C–C"}, {"frequency_cm-1": 1590, "symmetry": "B1", "relative_intensity": null, "raman_active": true, "kinetic_energy": "C 86%", "motion": "stretches C–C"}, {"frequency_cm-1": 1604, "symmetry": "E (⊥ c)", "relative_intensity": 5, "raman_active": true, "kinetic_energy": "C 89%", "motion": "stretches C–C"}, {"frequency_cm-1": 1607, "symmetry": "B2 (∥ c)", "relative_intensity": 6, "raman_active": true, "kinetic_energy": "C 88%", "motion": "stretches C–C"}, {"frequency_cm-1": 1609, "symmetry": "A1", "relative_intensity": null, "raman_active": true, "kinetic_energy": "C 89%", "motion": "stretches C–C"}, {"frequency_cm-1": 3126, "symmetry": "B2 (∥ c)", "relative_intensity": 35, "raman_active": true, "kinetic_energy": "H 92%", "motion": "stretches C–H"}, {"frequency_cm-1": 3127, "symmetry": "E (⊥ c)", "relative_intensity": 12, "raman_active": true, "kinetic_energy": "H 92%", "motion": "stretches C–H"}, {"frequency_cm-1": 3128, "symmetry": "A1", "relative_intensity": null, "raman_active": true, "kinetic_energy": "H 92%", "motion": "stretches C–H"}, {"frequency_cm-1": 3130, "symmetry": "A2", "relative_intensity": null, "raman_active": false, "kinetic_energy": "H 92%", "motion": "stretches C–H"}, {"frequency_cm-1": 3132, "symmetry": "B1", "relative_intensity": null, "raman_active": true, "kinetic_energy": "H 92%", "motion": "stretches C–H"}, {"frequency_cm-1": 3132, "symmetry": "E (⊥ c)", "relative_intensity": 55, "raman_active": true, "kinetic_energy": "H 92%", "motion": "stretches C–H"}, {"frequency_cm-1": 3158, "symmetry": "B2 (∥ c)", "relative_intensity": 0, "raman_active": true, "kinetic_energy": "H 92%", "motion": "stretches C–H"}, {"frequency_cm-1": 3158, "symmetry": "E (⊥ c)", "relative_intensity": 5, "raman_active": true, "kinetic_energy": "H 92%", "motion": "stretches C–H"}, {"frequency_cm-1": 3158, "symmetry": "A1", "relative_intensity": null, "raman_active": true, "kinetic_energy": "H 92%", "motion": "stretches C–H"}, {"frequency_cm-1": 3159, "symmetry": "A2", "relative_intensity": null, "raman_active": false, "kinetic_energy": "H 92%", "motion": "stretches C–H"}, {"frequency_cm-1": 3161, "symmetry": "E (⊥ c)", "relative_intensity": 10, "raman_active": true, "kinetic_energy": "H 92%", "motion": "stretches C–H"}, {"frequency_cm-1": 3162, "symmetry": "B1", "relative_intensity": null, "raman_active": true, "kinetic_energy": "H 92%", "motion": "stretches C–H"}, {"frequency_cm-1": 3163, "symmetry": "B2 (∥ c)", "relative_intensity": 1, "raman_active": true, "kinetic_energy": "H 91%", "motion": "stretches C–H"}, {"frequency_cm-1": 3163, "symmetry": "E (⊥ c)", "relative_intensity": 10, "raman_active": true, "kinetic_energy": "H 92%", "motion": "stretches C–H"}, {"frequency_cm-1": 3165, "symmetry": "A1", "relative_intensity": null, "raman_active": true, "kinetic_energy": "H 92%", "motion": "stretches C–H"}]}, "ground_state": {"method": "r²SCAN+rVV10", "program": "dft", "energy_above_hull_meV_per_atom": 133, "magnetic_order": "none"}, "notes_on_the_results": {"notes": ["The second strongest line, at 734 cm⁻¹, is 94% as strong as the strongest, so a small error could make them change places.", "The Born charges, as means over directions and each element's atoms, are 1.05 for Cs, 0.70 for B, −0.12 for C and 0.06 for H. A line's dipole needn't follow from the mean Born charges, since their principal values run from 0.84 to 1.46 for Cs, from 0.45 to 1.20 for B and from −0.50 to 0.25 for C.", "The remaining notes are on the crystal's structure and ground state.", "Its volume ends 6% smaller than in the measured structure from which it began. The calculation leaves out thermal and zero-point expansion."]}, "run_times": {"this_property": ["r²SCAN+rVV10 finite-difference Γ-point phonons with their ground state (46 atoms, 3×3×3 k-mesh): 3.7 min on 16 vCPUs (Intel Xeon).", "r²SCAN DFPT permittivity and Born charges with their ground state (46 atoms, 3×3×3 k-mesh, further k-points of its own for the field's response): 17 s on 16 vCPUs (AMD EPYC).", "Together these used 64 vCPU-minutes."]}}